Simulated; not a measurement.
{"formula": "HgCdS2", "space_group": "Pna2_1", "property": "point defect", "of": {"defect": "In on Cd's site"}, "method": {"name": "HSE06 supercell at one k-point, with the atoms held where r²SCAN+rVV10 left them after a search in PBEsol, and corrected for its size", "program": "VASP 6.6.1, with our DFT code for the band gap and the permittivities, and pydefect 0.10.1 for the correction"}, "notes": ["Charges from +1 to −1 were calculated, in a supercell of 48 atoms whose images lie 9.9 Å apart. There, at one mean-value k-point, away from Γ, VASP relaxed eleven defect structures with PBEsol, and then, with r²SCAN+rVV10, the best at each charge that the defect held. A relaxation stops, often at its first step in the second functional, once it is predicted to gain under 4 meV more in the first or 8 meV in the second, and that gain is counted. One that runs out of steps may have up to 50 meV left. The size correction (after Kumagai and Oba) uses a static permittivity of 12.5 to 13.8 by axis.", "Only the nearest neighbours are listed, so longer bonds may be left out.", "A shallow level's depth isn't the hybrid's own, since the model takes its mass and permittivity from the study in r²SCAN.", "The remaining notes are on the crystal's structure and ground state.", "Without spin–orbit coupling, a narrow gap in r²SCAN+rVV10 of a compound of Sb, Te, Hg or Tl can be too wide as well as too narrow."], "structure": {"cell": {"a": 7.2, "b": 8.304, "c": 6.777}, "sites": [["Hg", "4a", 0.0834, 0.1245, 0], ["Cd", "4a", 0.0838, 0.6245, 0.0002], ["S", "4a", 0.0821, 0.6237, 0.6261], ["S", "4a", 0.0844, 0.1269, 0.6224]], "relaxed_in": "r²SCAN+rVV10", "starting_structure": "a calculated one from the Alexandria database"}, "values": {"host_band_gap_eV": 1.32, "stable_charges": [1, 0], "transition_levels": [{"charges": "+1/0", "above_valence_band_eV": 1.32, "below_conduction_band_eV": 0.0, "kind": "shallow donor"}]}, "ground_state": {"method": "r²SCAN+rVV10", "program": "our DFT code", "energy_above_hull_meV_per_atom": 25, "magnetic_order": "none"}, "notes_on_the_results": {"notes": ["VASP then ran HSE06 on two of the defect's structures and on the perfect cell, with the atoms held. Those are the states that were stable in r²SCAN or might become so, and the hybrid hasn't tested any other charge. The valence-band top is the perfect cell's highest level, moved by r²SCAN's step from its k-point to the true top, and the gap of 1.3 eV is HSE06's by our DFT code. These values leave out spin–orbit coupling, which narrows the ground state's gap by 0.03 eV.", "As the Fermi level rises through the gap, the defect's charge goes from +1 to 0. (+1/0) is shallow: no deeper state of its electron was found, and a hydrogen-like model with a calculated band mass of 0.11 free-electron masses binds it by under 0.01 eV. No negative state was found to be stable in the gap.", "Counting from the valence-band top, the study from r²SCAN+rVV10's energies, in the same gap, has (+1/0) shallow, under 0.01 eV from the conduction-band bottom by a hydrogen-like model.", "At a charge of +1, it has 4 S at 2.46 Å, where Cd had 4 S at 2.53 Å.", "At a charge of −1 the extra electrons spread widely from each of the search's usual starting structures that settled in PBEsol, whose conduction band lies too low. So four distorted starting structures were relaxed again at a k-point where that band lies 0.55 eV higher. The lowest structure that kept those electrons localised was relaxed in r²SCAN+rVV10 at the usual k-point, and kept them there too."], "on_the_method": {"known_error": "Twenty donors' levels were 0.13 eV from measured ones on average, but the eight deeper than 0.1 eV were 0.3 off and the worst 1.2."}}, "run_times": {"this_property": ["Our DFT code, r²SCAN single point, 2 runs (16 atoms): 27 s (36 k-points) and 38 s (96 k-points) on 4 vCPUs (AMD EPYC).", "Our DFT code, r²SCAN single point with band energies (16 atoms, 72 k-points, bands at 93 k-points): 34 s on 16 vCPUs (AMD EPYC).", "Our DFT code, r²SCAN single point with band energies (16 atoms, 72 k-points, bands at 4 k-points): 43 s on 4 vCPUs (AMD EPYC).", "Our DFT code, HSE06 single point (16 atoms, 54 k-points): 2.0 min on 32 vCPUs (AMD EPYC).", "Our DFT code, r²SCAN single point with band energies (16 atoms, 54 k-points, bands at 4 k-points): 18 s on 4 vCPUs (AMD EPYC).", "Our DFT code, r²SCAN DFPT Γ-point phonons, permittivity and Born charges with their ground state (16 atoms, 96 k-points, further k-points of its own for the field's response): 5.4 min on 16 vCPUs (AMD EPYC).", "pydefect, finite-size charge corrections, 12 runs: 2 to 3 s each on 4 vCPUs, summing to 26 s.", "Its runs, timed or not, include those on the perfect crystal, and the semilocal search for the defect's structures."]}}